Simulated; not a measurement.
{"material": "amorphous Hf₅₁Al₂₄Sr₁₆Ti₉ oxide", "family": "amorphous high-κ oxides", "design": {"base": "Hf", "second": "Al", "second_percent": 24, "third": "Sr", "third_percent": 16, "fourth": "Ti", "fourth_percent": 9, "nitrogen": 0}, "nominal_atomic_percent": {"Al": 8.82, "Hf": 18.75, "O": 63.24, "Sr": 5.88, "Ti": 3.31}, "method": "One cell of this glass, which learned potentials quenched from the melt and DFT then relaxed. One cell's values scatter about the glass's. Springs kept the hot anions from pairing. So fast a quench leaves more disorder than a real glass has, and the composition may really crystallise or unmix. VASP then calculated the cells in r²SCAN+rVV10 at one k-point, without spin. A cell counts as relaxed if no force is over 0.15 eV/Å. A learned potential proposes how the ions follow a strain or a field, and directions in which it slides are pinned. That can leave one cell's modulus a fifth too high. The moduli are Voigt's averages, an upper bound. Neighbours are counted within 1.32 times the cation's usual distance to its three nearest anions, and their means are over the cations. The mean bond length averages each kind of bond's median. The formation energy is from the elements' crystals and molecules, whose runs had their own cutoff and k-meshes, with no correction. The electrons' responses are plain r²SCAN's. The spectrum is of independent electrons on a finer mesh, with the empty bands raised by HSE06's shift. Tauc's line is fitted where α is 30,000 to 200,000 per cm, and no gap is given where it ends well below the cells' lowest transitions. The index is at 633 nm, from ε∞ in a finite field, with that spectrum's dispersion.", "check_against_measurements": {"summary": "Against measurements on dense films and bulk glasses of oxides and oxynitrides, this method's mean error, and its root-mean-square error in a change, were: density 1% low and 5% (45 cases); Young's modulus 18% low and 21% (29 cases); index 1% high and 3% (34 cases); dielectric constant κ 3% low and 37% (76 cases); Tauc gap 13% low and 23% (31 cases, and 1 with no value). Over amorphous materials of all sorts, they were 1% high and 2% for 50 bond lengths, and 1% high and 13% for 53 coordination numbers. No formation energy or thermal conductivity was compared.", "properties": {"density": {"bar": "met", "least_change_taken_as_resolved": "12%"}, "Young's modulus": {"bar": "missed, with an error in a change of 21% (23% among films), against a bar of 11% and 64% for predicting no change", "least_change_taken_as_resolved": "26%"}, "refractive index": {"bar": "missed, with an error in a change of 4.1% among films, against a bar of 3.5% and 19% for predicting no change", "least_change_taken_as_resolved": "7%"}, "dielectric constant κ": {"bar": "missed, with an error in a change of 37% (45% among films), against a bar of 15% and 90% for predicting no change", "least_change_taken_as_resolved": "57%"}, "Tauc gap": {"bar": "missed, with an error in a change of 23%, against a bar of 9% and 39% for predicting no change", "least_change_taken_as_resolved": "26%"}, "mean bond length": {"bar": "missed, with an error in a change of 2.7% among films, against a bar of 2% and 22% for predicting no change", "least_change_taken_as_resolved": "4%"}, "mean coordination number": {"bar": "missed, with an error in a change of 13% (15% among films), against a bar of 10% and 69% for predicting no change", "least_change_taken_as_resolved": "17%"}}}, "atoms_in_the_cell": {"Al": 8, "Hf": 18, "O": 62, "Sr": 6, "Ti": 4}, "density_g_per_cm3": 6.785, "youngs_modulus_gpa": 124.76, "mean_coordination": 5.972, "mean_bond_length_angstrom": 2.151, "formation_energy_ev_per_atom": -3.527, "static_dielectric_constant": 15.097, "refractive_index": 1.963, "tauc_gap_ev": 4.649, "bulk_modulus_gpa": 104.121, "shear_modulus_gpa": 47.974, "electronic_dielectric_constant": 3.744, "hse06_gap_between_levels_at_gamma_ev": 4.447, "failures": [], "structure_from_the_learned_potential": {"cubic_cell_side_angstrom": 10.809, "positions_angstrom": {"Al": [[10.357, 9.82, 2.647], [8.389, 0.536, 7.532], [6.063, 3.52, 10.553], [6.764, 10.117, 3.127], [10.127, 1.927, 1.594], [8.163, 8.669, 0.75], [7.039, 3.09, 7.812], [4.497, 1.838, 8.402]], "Hf": [[4.316, 0.674, 1.465], [3.057, 9.959, 4.112], [2.692, 8.293, 1.063], [8.935, 8.618, 5.166], [9.075, 5.468, 6.267], [8.001, 8.544, 8.499], [0.966, 1.386, 6.986], [8.665, 6.273, 2.761], [8.774, 1.597, 4.771], [4.967, 9.386, 9.73], [7.668, 0.583, 10.575], [1.056, 7.421, 3.889], [3.223, 10.367, 7.16], [1.345, 4.47, 8.162], [10.639, 7.127, 10.765], [0.772, 4.791, 2.03], [5.625, 1.885, 5.242], [3.085, 2.832, 3.143]], "O": [[7.1, 2.516, 0.702], [8.811, 7.529, 10.043], [5.384, 2.789, 7.186], [7.437, 7.426, 1.741], [6.717, 4.28, 9.176], [9.45, 10.468, 4.192], [8.0, 9.724, 6.732], [4.604, 0.11, 5.51], [5.164, 2.384, 2.634], [9.819, 1.07, 6.564], [1.237, 6.82, 1.638], [1.261, 9.322, 3.122], [6.965, 0.859, 3.941], [3.061, 5.495, 7.341], [1.961, 0.37, 5.538], [1.14, 3.293, 3.478], [1.27, 10.402, 7.946], [5.587, 0.342, 0.016], [2.903, 1.567, 7.832], [4.051, 3.332, 4.861], [0.134, 8.048, 5.512], [0.231, 5.436, 6.601], [7.029, 3.246, 4.515], [7.569, 1.69, 8.802], [1.373, 8.274, 10.258], [0.191, 3.311, 0.932], [9.415, 1.448, 0.067], [9.817, 8.05, 3.257], [3.549, 8.774, 8.403], [2.146, 5.68, 4.619], [7.033, 9.3, 10.267], [4.946, 0.112, 8.316], [9.772, 3.531, 5.178], [4.624, 2.695, 9.911], [0.203, 5.784, 9.254], [7.124, 8.82, 4.231], [2.858, 4.582, 1.95], [4.354, 7.704, 0.184], [0.424, 2.77, 8.542], [8.235, 6.459, 4.736], [4.909, 6.089, 5.15], [8.369, 4.116, 7.389], [0.161, 0.507, 1.965], [3.247, 7.979, 3.042], [6.065, 8.047, 8.357], [2.568, 4.644, 9.812], [8.814, 7.287, 7.114], [2.957, 0.888, 3.122], [7.763, 10.25, 1.657], [5.046, 4.746, 0.511], [8.911, 10.375, 9.009], [9.957, 8.98, 0.942], [3.027, 8.767, 5.757], [1.636, 3.33, 6.256], [7.402, 1.594, 6.361], [3.175, 10.143, 0.417], [7.264, 4.794, 2.406], [2.964, 2.201, 1.047], [8.903, 2.381, 2.81], [4.977, 10.085, 2.803], [9.815, 5.642, 1.153], [10.631, 5.608, 3.673]], "Sr": [[0.542, 10.753, 10.304], [5.517, 8.32, 5.95], [9.309, 3.786, 9.903], [4.79, 6.038, 9.077], [1.364, 7.805, 7.603], [5.224, 6.399, 2.439]], "Ti": [[7.069, 3.03, 2.688], [3.442, 3.805, 0.271], [0.62, 4.221, 5.048], [3.593, 5.078, 5.613]]}}, "structure_relaxed_by_dft": {"cubic_cell_side_angstrom": 10.793, "positions_angstrom": {"Al": [[10.336, 9.806, 2.642], [8.371, 0.538, 7.527], [6.057, 3.518, 10.545], [6.754, 10.094, 3.121], [10.117, 1.93, 1.595], [8.153, 8.652, 0.732], [7.017, 3.077, 7.794], [4.484, 1.829, 8.401]], "Hf": [[4.31, 0.681, 1.45], [3.058, 9.952, 4.101], [2.682, 8.285, 1.062], [8.927, 8.605, 5.161], [9.063, 5.456, 6.253], [7.988, 8.529, 8.478], [0.963, 1.384, 6.967], [8.659, 6.271, 2.759], [8.754, 1.595, 4.769], [4.956, 9.367, 9.726], [7.665, 0.582, 10.565], [1.075, 7.418, 3.889], [3.208, 10.345, 7.156], [1.348, 4.456, 8.144], [10.627, 7.118, 10.752], [0.778, 4.793, 2.029], [5.607, 1.873, 5.239], [3.078, 2.828, 3.135]], "O": [[7.1, 2.513, 0.7], [8.807, 7.52, 10.025], [5.358, 2.779, 7.177], [7.432, 7.414, 1.732], [6.695, 4.271, 9.156], [9.436, 10.452, 4.187], [7.98, 9.717, 6.719], [4.594, 0.098, 5.501], [5.156, 2.38, 2.622], [9.796, 1.073, 6.556], [1.244, 6.814, 1.632], [1.26, 9.312, 3.109], [6.951, 0.845, 3.946], [3.068, 5.465, 7.328], [1.962, 0.385, 5.519], [1.136, 3.294, 3.476], [1.256, 10.38, 7.924], [5.589, 0.342, 0.009], [2.883, 1.565, 7.841], [4.049, 3.319, 4.85], [0.129, 8.037, 5.506], [0.24, 5.43, 6.596], [7.015, 3.23, 4.506], [7.543, 1.684, 8.79], [1.376, 8.27, 10.239], [0.199, 3.311, 0.935], [9.407, 1.459, 0.068], [9.808, 8.041, 3.251], [3.543, 8.745, 8.386], [2.156, 5.671, 4.612], [7.021, 9.279, 10.246], [4.925, 0.105, 8.309], [9.749, 3.532, 5.169], [4.617, 2.686, 9.91], [0.211, 5.772, 9.243], [7.107, 8.793, 4.221], [2.865, 4.579, 1.961], [4.35, 7.691, 0.19], [0.417, 2.766, 8.529], [8.227, 6.451, 4.729], [4.913, 6.078, 5.138], [8.345, 4.109, 7.37], [0.16, 0.507, 1.964], [3.237, 7.965, 3.043], [6.053, 8.023, 8.343], [2.563, 4.649, 9.801], [8.815, 7.282, 7.101], [2.955, 0.882, 3.105], [7.756, 10.234, 1.654], [5.042, 4.744, 0.514], [8.893, 10.362, 9.0], [9.944, 8.965, 0.938], [2.991, 8.751, 5.744], [1.635, 3.32, 6.244], [7.38, 1.595, 6.357], [3.19, 10.126, 0.393], [7.259, 4.79, 2.413], [2.954, 2.202, 1.051], [8.898, 2.377, 2.811], [4.974, 10.072, 2.786], [9.805, 5.637, 1.157], [10.622, 5.605, 3.675]], "Sr": [[0.553, 10.744, 10.291], [5.507, 8.312, 5.949], [9.296, 3.787, 9.888], [4.786, 6.029, 9.058], [1.345, 7.792, 7.599], [5.219, 6.404, 2.436]], "Ti": [[7.061, 3.027, 2.682], [3.436, 3.808, 0.276], [0.615, 4.22, 5.039], [3.598, 5.061, 5.603]]}}, "run_times": ["melt and quench on the learned potential PET-MAD-S 1.6 (with VASP's single points, to correct its pressure), 6 runs (98 to 103 atoms): 4,542 to 9,160 s each on 4 vCPUs (AMD EPYC, Intel Xeon).", "r²SCAN+rVV10 relaxation in VASP, 6 runs (98 to 103 atoms): 300 to 885 s each on 16 vCPUs (AMD EPYC, Intel Xeon).", "r²SCAN response to a field in VASP, 4 runs (98 to 103 atoms): 699 to 2,618 s each on 16 vCPUs (AMD EPYC, Intel Xeon).", "r²SCAN+rVV10 force constants in VASP, 4 runs (98 to 103 atoms): 617 to 1,974 s each on 16 vCPUs (AMD EPYC, Intel Xeon).", "r²SCAN+rVV10 elastic constants in VASP, 6 runs (98 to 103 atoms): 736 to 2,396 s each on 16 vCPUs (AMD EPYC, Intel Xeon).", "HSE06 levels in VASP, 4 runs (98 to 103 atoms): 155 to 328 s each on 16 vCPUs (AMD EPYC, Intel Xeon).", "r²SCAN optical spectrum in VASP, 4 runs (98 to 103 atoms): 483 to 998 s each on 16 vCPUs (AMD EPYC, Intel Xeon)."]}